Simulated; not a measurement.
{"material": "amorphous SiO₂/largely crystalline HfO₂ with an oxide layer of 50% Rb and 50% Zr", "family": "dipole layers between amorphous silica and largely crystalline hafnia", "design": {"dopant": "Rb", "codopant": "Zr", "share": 50}, "added_cations_1e14_per_cm2": {"Rb": 3.63, "Zr": 3.63}, "method": "Learned potentials made this structure. NEP89 quenched the two films, and PET-MAD relaxed them, and then, with every mass set to 25 u, melted the middle of the stack at 5000 K, held it at 3200 K for 4.5 ps, cooled it to 1400 K in 9 ps and then to 100 K, and relaxed it. r²SCAN at 500 eV (PAW, Γ point, dipole correction) then relaxed it for up to 12 steps, towards 0.12 eV/Å. Atoms tagged 0 stayed where the potentials put them, and those tagged 2 moved as one body. The undoped stacks' and crystalline oxides' values were calculated beforehand in the DFT code, with the same PAW files. A threshold shift is the vacuum step of a blank, which is the same stack with a layer of HfO₂, less this stack's.", "check_against_measurements": "This method missed its check: for six elements, differences between mean shifts were 0.32 V off, where 0.25 was allowed and predicting no change gives 0.44. That supports a large change's direction, and not its size. The other quantities are unchecked. No measured shift was compared for Rb. No measured shift was compared for Zr.", "limits": "There is no silicon channel, gate metal or fixed charge, and the layer was put at the interface by hand. The potentials have no explicit long-range electrostatics. PET-MAD's energies favour large dipoles more than r²SCAN's do, so it probably exaggerates differences between layers. The slab's free faces can set its gap. The melt's height is fixed by an assumed volume for each oxide, which the added thickness mostly repeats.", "note": "This is one small glass. Its step scatters from glass to glass by 0.6 to 1.2 V, depending on the layer, so only the mean of many is a prediction. A state's shares are as the DFT code divides it among the atoms, and another division would give other shares.", "zero_of_the_shifts": "The blank only adds HfO₂ to HfO₂, which should shift nothing, yet its vacuum step lies 0.26 ± 0.05 V from that of the stack with no layer, for an unknown cause. So the zero of these shifts is unsure by about that much, and those from the blank were mostly more negative than the measured ones.", "threshold_shift_of_all_cells_V": {"mean": -1.13, "standard_error": 0.084, "cells": 127, "mean_from_the_stack_with_no_layer": -0.869}, "r2SCAN": {"vacuum_step_hafnia_less_silica_eV": -0.702, "slab_gap_eV": 3.795, "highest_filled_state_shares": {"O": 0.93, "Si": 0.07, "Hf": 0.0, "Zr": 0.0, "Rb": 0.0}, "lowest_empty_state_shares": {"O": 0.4, "Si": 0.0, "Hf": 0.6, "Zr": 0.01, "Rb": 0.0}, "threshold_shift_V": -0.594, "largest_force_left_eV_per_angstrom": 0.081, "dopants": {"Rb": {"effective_coordination_number": 4.87, "oxygen_bond_angstrom": 2.904, "share_of_its_oxygens_on_Si": 0.79, "share_of_its_oxygens_on_Hf": 0.21}, "Zr": {"effective_coordination_number": 4.83, "oxygen_bond_angstrom": 2.04, "share_of_its_oxygens_on_Si": 0.33, "share_of_its_oxygens_on_Hf": 0.61}}, "Si_O_Si_bridges": 43, "oxygens_on_one_Si": 10, "O_O_bonds": 0}, "structure_from_the_learned_potentials": {"cell_angstrom": [10.5, 10.5, 29.0], "elements": "O O Si O O O O Si O O O Si O O O Si O Si Si O O O O O O O Si O Si Si O O O Si O O Si O Si O Si O O O O Si O O Si O Si O O O O Si O O Si O O Si Si O O Si Si O Si Si O O O O Hf O O O O O O O O O Hf Hf O Hf Hf O O Hf O Hf O O O Hf O Hf Hf O O O O O O Hf Hf O O O Hf Hf O O Hf O Hf O O Hf O O O Hf O O O O Hf Hf O Hf O O O Hf O O O O Hf Hf O O Zr Zr Zr O O Rb O Rb O Zr Rb O O O Rb O", "tags": "100010011000011001001011001001101010111110011001111100111000010011110011221211122212221211122112112121212221221112121211222212211112221121112121111111111111111111", "positions_angstrom": [[6.338, 9.104, 9.713], [10.329, 9.98, 5.271], [3.38, 1.358, 5.974], [6.757, 5.049, 8.168], [0.693, 9.669, 9.849], [6.169, 8.656, 5.471], [4.841, 9.188, 7.653], [3.057, 8.35, 11.021], [3.908, 4.891, 11.712], [3.032, 5.545, 5.046], [8.821, 7.913, 5.347], [7.364, 7.682, 6.014], [7.902, 3.769, 6.199], [7.891, 7.003, 10.162], [2.887, 2.395, 10.1], [0.332, 0.782, 6.09], [10.494, 8.426, 7.379], [4.031, 2.151, 9.01], [10.331, 9.633, 8.469], [9.469, 2.91, 8.195], [9.178, 4.685, 10.281], [4.723, 3.605, 8.795], [4.849, 6.172, 9.537], [5.113, 0.943, 9.4], [10.488, 4.592, 6.491], [1.016, 7.548, 5.08], [10.133, 3.661, 9.468], [3.54, 8.05, 5.708], [9.413, 3.357, 6.635], [3.951, 6.2, 10.923], [0.755, 9.934, 14.55], [0.295, 0.471, 7.693], [0.236, 2.504, 10.377], [10.304, 8.426, 5.749], [2.544, 6.953, 10.342], [1.853, 0.997, 5.654], [0.876, 10.082, 11.422], [8.979, 8.619, 13.875], [1.651, 2.434, 11.22], [8.857, 0.624, 14.643], [5.322, 4.436, 15.661], [9.912, 2.078, 5.767], [6.963, 6.157, 5.711], [6.593, 4.543, 10.595], [0.842, 4.646, 8.964], [3.625, 4.202, 5.812], [1.872, 6.428, 7.212], [1.853, 8.876, 11.965], [7.64, 8.285, 9.146], [3.66, 9.462, 10.016], [5.647, 4.801, 9.303], [1.758, 0.879, 11.712], [3.558, 1.579, 7.581], [3.666, 2.724, 5.123], [1.665, 3.439, 12.409], [4.981, 9.821, 9.142], [4.331, 7.637, 11.766], [4.324, 0.111, 5.507], [2.386, 6.914, 5.728], [5.187, 4.408, 6.18], [7.48, 7.823, 7.614], [9.789, 10.021, 13.887], [4.714, 9.126, 6.052], [2.556, 3.998, 7.036], [9.993, 10.221, 12.248], [7.885, 5.487, 10.838], [7.559, 4.8, 13.838], [3.954, 3.57, 15.782], [6.7, 4.818, 6.557], [1.29, 4.928, 7.447], [7.99, 5.586, 12.446], [8.827, 9.402, 9.096], [6.483, 5.736, 23.89], [1.232, 8.49, 22.129], [2.484, 9.898, 15.494], [1.224, 5.762, 21.938], [10.025, 9.966, 20.25], [8.205, 4.501, 18.3], [6.54, 3.482, 16.317], [4.736, 8.492, 22.117], [4.735, 0.517, 21.932], [6.483, 0.486, 23.885], [6.496, 4.414, 20.284], [2.98, 5.737, 23.884], [9.985, 9.61, 22.427], [8.231, 1.773, 23.522], [4.989, 5.939, 16.184], [8.231, 7.022, 23.519], [1.302, 0.894, 19.708], [3.211, 1.714, 19.595], [9.992, 4.825, 20.23], [4.732, 1.774, 23.516], [4.731, 3.24, 22.127], [4.855, 0.546, 19.736], [6.59, 9.784, 20.323], [9.982, 8.174, 23.954], [2.964, 8.322, 16.646], [8.366, 0.773, 19.787], [6.48, 8.177, 23.941], [4.661, 5.425, 19.796], [4.732, 7.027, 23.511], [0.901, 4.918, 18.016], [6.48, 2.927, 23.951], [4.704, 4.075, 18.344], [1.228, 3.238, 22.126], [9.98, 5.733, 23.89], [8.238, 8.487, 22.129], [6.732, 8.548, 18.716], [9.978, 4.356, 22.419], [9.979, 2.925, 23.947], [5.157, 1.552, 17.938], [9.944, 3.162, 16.214], [8.099, 5.723, 19.833], [2.979, 4.358, 22.419], [6.579, 1.78, 19.995], [2.986, 8.176, 23.94], [2.799, 8.586, 18.659], [9.986, 0.484, 23.898], [10.089, 3.403, 18.225], [3.296, 6.744, 19.193], [2.98, 2.926, 23.946], [2.985, 9.609, 22.415], [8.238, 0.511, 21.941], [4.734, 5.762, 21.934], [4.778, 9.318, 18.534], [1.231, 1.773, 23.518], [2.987, 0.485, 23.883], [2.895, 4.524, 20.357], [6.669, 8.284, 16.71], [8.221, 1.978, 17.849], [3.382, 2.499, 17.546], [6.482, 4.358, 22.421], [8.229, 3.233, 22.127], [1.229, 7.024, 23.518], [10.003, 2.006, 19.816], [8.253, 9.919, 18.294], [8.23, 5.761, 21.937], [1.363, 5.724, 19.723], [8.587, 7.508, 19.167], [2.919, 9.822, 20.288], [1.228, 0.515, 21.937], [0.966, 7.626, 19.22], [6.489, 9.609, 22.416], [6.555, 3.116, 18.442], [9.683, 8.064, 16.569], [8.352, 5.654, 14.974], [8.35, 2.309, 15.645], [8.161, 7.583, 15.335], [5.01, 7.868, 15.598], [4.09, 9.38, 14.52], [8.085, 3.278, 13.898], [0.608, 5.982, 12.004], [6.19, 6.768, 19.439], [4.345, 2.654, 12.959], [5.943, 4.683, 14.133], [10.012, 8.786, 18.35], [6.45, 9.583, 12.513], [6.369, 7.623, 14.273], [2.952, 1.089, 16.235], [1.268, 10.011, 18.151], [1.418, 4.576, 15.036], [1.36, 2.309, 18.139]]}, "structure_after_r2SCAN": {"cell_angstrom": [10.5, 10.5, 29.0], "elements": "O O Si O O O O Si O O O Si O O O Si O Si Si O O O O O O O Si O Si Si O O O Si O O Si O Si O Si O O O O Si O O Si O Si O O O O Si O O Si O O Si Si O O Si Si O Si Si O O O O Hf O O O O O O O O O Hf Hf O Hf Hf O O Hf O Hf O O O Hf O Hf Hf O O O O O O Hf Hf O O O Hf Hf O O Hf O Hf O O Hf O O O Hf O O O O Hf Hf O Hf O O O Hf O O O O Hf Hf O O Zr Zr Zr O O Rb O Rb O Zr Rb O O O Rb O", "tags": "100010011000011001001011001001101010111110011001111100111000010011110011221211122212221211122112112121212221221112121211222212211112221121112121111111111111111111", "positions_angstrom": [[6.354, 9.094, 9.711], [10.329, 9.98, 5.271], [3.38, 1.358, 5.974], [6.757, 5.049, 8.168], [0.707, 9.647, 9.842], [6.169, 8.656, 5.471], [4.841, 9.188, 7.653], [3.126, 8.299, 11.038], [4.022, 4.884, 11.858], [3.032, 5.545, 5.046], [8.821, 7.913, 5.347], [7.364, 7.682, 6.014], [7.902, 3.769, 6.199], [7.89, 6.99, 10.184], [2.896, 2.445, 10.07], [0.332, 0.782, 6.09], [10.494, 8.426, 7.379], [4.04, 2.146, 9.006], [10.331, 9.633, 8.469], [9.469, 2.91, 8.195], [9.22, 4.703, 10.214], [4.723, 3.605, 8.795], [4.89, 6.13, 9.606], [5.103, 0.927, 9.405], [10.488, 4.592, 6.491], [1.016, 7.548, 5.08], [10.169, 3.644, 9.461], [3.54, 8.05, 5.708], [9.413, 3.357, 6.635], [4.03, 6.162, 11.014], [1.178, 9.896, 14.565], [0.295, 0.471, 7.693], [0.264, 2.511, 10.406], [10.304, 8.426, 5.749], [2.604, 6.869, 10.435], [1.853, 0.997, 5.654], [0.971, 10.06, 11.402], [9.516, 8.416, 13.926], [1.701, 2.421, 11.221], [9.2, 0.415, 14.772], [5.777, 4.249, 15.723], [9.912, 2.078, 5.767], [6.963, 6.157, 5.711], [6.652, 4.498, 10.597], [0.883, 4.616, 8.96], [3.625, 4.202, 5.812], [1.872, 6.428, 7.212], [1.928, 8.853, 11.957], [7.65, 8.265, 9.151], [3.678, 9.396, 9.992], [5.682, 4.768, 9.325], [1.867, 0.853, 11.63], [3.558, 1.579, 7.581], [3.666, 2.724, 5.123], [1.759, 3.383, 12.44], [4.994, 9.804, 9.145], [4.414, 7.625, 11.792], [4.324, 0.111, 5.507], [2.386, 6.914, 5.728], [5.187, 4.408, 6.18], [7.48, 7.823, 7.614], [10.18, 9.899, 13.962], [4.714, 9.126, 6.052], [2.556, 3.998, 7.036], [10.162, 10.216, 12.328], [7.939, 5.454, 10.837], [7.924, 4.621, 13.836], [4.408, 3.388, 15.843], [6.7, 4.818, 6.557], [1.29, 4.928, 7.447], [8.168, 5.461, 12.432], [8.835, 9.386, 9.103], [7.056, 5.508, 23.9], [1.806, 8.262, 22.14], [2.886, 9.696, 15.587], [1.798, 5.534, 21.948], [10.598, 9.734, 20.245], [8.766, 4.277, 18.312], [7.025, 3.321, 16.352], [5.31, 8.264, 22.128], [5.308, 0.289, 21.943], [7.056, 0.258, 23.896], [7.061, 4.18, 20.293], [3.554, 5.509, 23.894], [10.559, 9.382, 22.437], [8.804, 1.545, 23.533], [5.478, 5.764, 16.226], [8.805, 6.794, 23.53], [1.838, 0.643, 19.716], [3.75, 1.473, 19.613], [10.562, 4.59, 20.234], [5.306, 1.547, 23.527], [5.305, 3.012, 22.138], [5.402, 0.311, 19.744], [7.152, 9.55, 20.331], [10.556, 7.947, 23.965], [3.451, 8.079, 16.675], [8.912, 0.537, 19.794], [7.054, 7.949, 23.952], [5.224, 5.202, 19.815], [5.306, 6.799, 23.522], [1.506, 4.66, 18.039], [7.054, 2.699, 23.961], [5.25, 3.855, 18.363], [1.802, 3.01, 22.137], [10.553, 5.505, 23.9], [8.812, 8.259, 22.14], [7.289, 8.312, 18.733], [10.551, 4.129, 22.43], [10.552, 2.697, 23.958], [5.697, 1.336, 17.965], [10.461, 2.988, 16.224], [8.665, 5.493, 19.844], [3.552, 4.13, 22.43], [7.13, 1.547, 20.018], [3.559, 7.948, 23.951], [3.347, 8.344, 18.681], [10.559, 0.256, 23.909], [10.653, 3.175, 18.239], [3.853, 6.518, 19.238], [3.553, 2.698, 23.957], [3.559, 9.381, 22.426], [8.811, 0.283, 21.952], [5.307, 5.534, 21.945], [5.327, 9.083, 18.549], [1.804, 1.545, 23.529], [3.56, 0.257, 23.894], [3.466, 4.288, 20.371], [7.165, 8.074, 16.734], [8.744, 1.766, 17.856], [3.91, 2.274, 17.581], [7.056, 4.13, 22.432], [8.802, 3.006, 22.137], [1.803, 6.796, 23.529], [10.541, 1.772, 19.828], [8.809, 9.687, 18.299], [8.803, 5.533, 21.948], [1.936, 5.493, 19.744], [9.141, 7.279, 19.186], [3.464, 9.589, 20.297], [1.801, 0.287, 21.948], [1.518, 7.385, 19.222], [7.062, 9.382, 22.426], [7.097, 2.895, 18.479], [10.199, 7.787, 16.58], [8.773, 5.482, 14.927], [8.828, 2.18, 15.676], [8.627, 7.401, 15.358], [5.467, 7.702, 15.633], [4.465, 9.18, 14.565], [8.522, 3.124, 13.893], [0.649, 5.921, 12.132], [6.762, 6.528, 19.45], [4.464, 2.584, 12.988], [6.324, 4.465, 14.167], [10.558, 8.539, 18.351], [6.78, 9.431, 12.534], [6.822, 7.486, 14.294], [3.517, 0.846, 16.276], [1.82, 9.77, 18.12], [1.888, 4.556, 15.102], [1.889, 2.044, 18.151]]}, "run_times": ["melt and quench of 2 cells with the learned potential PET-MAD, 64 runs (162 atoms): 2,123 to 4,220 s each on 4 vCPUs (AMD EPYC, Intel Xeon).", "r²SCAN relaxation, 127 runs (162 atoms): 100 to 1,238 s each on 16 vCPUs (AMD EPYC, Intel Xeon).", "HSE06 single point, 4 runs (162 atoms): 411 to 592 s each on 16 vCPUs (AMD EPYC)."]}